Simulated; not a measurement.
{"material": "amorphous SiO₂/largely crystalline HfO₂ with an oxide layer of 75% Ge and 25% Sr", "family": "dipole layers between amorphous silica and largely crystalline hafnia", "design": {"dopant": "Ge", "codopant": "Sr", "share": 25}, "added_cations_1e14_per_cm2": {"Ge": 5.44, "Sr": 1.81}, "method": "Learned potentials made this structure. NEP89 quenched the two films, and PET-MAD relaxed them, and then, with every mass set to 25 u, melted the middle of the stack at 5000 K, held it at 3200 K for 4.5 ps, cooled it to 1400 K in 9 ps and then to 100 K, and relaxed it. r²SCAN at 500 eV (PAW, Γ point, dipole correction) then relaxed it for up to 12 steps, towards 0.12 eV/Å. Atoms tagged 0 stayed where the potentials put them, and those tagged 2 moved as one body. The undoped stacks' and crystalline oxides' values were calculated beforehand in the DFT code, with the same PAW files. A threshold shift is the vacuum step of a blank, which is the same stack with a layer of HfO₂, less this stack's.", "check_against_measurements": "This method missed its check: for six elements, differences between mean shifts were 0.32 V off, where 0.25 was allowed and predicting no change gives 0.44. That supports a large change's direction, and not its size. The other quantities are unchecked. No measured shift was compared for Ge. Measured with Sr alone, in other stacks: the most negative of five caps of unknown dose (Kirsch et al., Applied Physics Letters, 2008), whose shifts were 0.25 to 0.6 V in size (Sivasubramani et al., VLSI Symposium 2007).", "limits": "There is no silicon channel, gate metal or fixed charge, and the layer was put at the interface by hand. The potentials have no explicit long-range electrostatics. PET-MAD's energies favour large dipoles more than r²SCAN's do, so it probably exaggerates differences between layers. The slab's free faces can set its gap. The melt's height is fixed by an assumed volume for each oxide, which the added thickness mostly repeats.", "note": "This is one small glass. Its step scatters from glass to glass by 0.6 to 1.2 V, depending on the layer, so only the mean of many is a prediction. A state's shares are as the DFT code divides it among the atoms, and another division would give other shares.", "zero_of_the_shifts": "The blank only adds HfO₂ to HfO₂, which should shift nothing, yet its vacuum step lies 0.26 ± 0.05 V from that of the stack with no layer, for an unknown cause. So the zero of these shifts is unsure by about that much, and those from the blank were mostly more negative than the measured ones.", "threshold_shift_of_all_cells_V": {"mean": -0.5, "standard_error": 0.07, "cells": 128, "mean_from_the_stack_with_no_layer": -0.235}, "r2SCAN": {"vacuum_step_hafnia_less_silica_eV": -1.263, "slab_gap_eV": 4.182, "highest_filled_state_shares": {"O": 0.95, "Si": 0.02, "Hf": 0.02, "Ge": 0.01, "Sr": 0.0}, "lowest_empty_state_shares": {"O": 0.61, "Si": 0.06, "Hf": 0.08, "Ge": 0.24, "Sr": 0.01}, "threshold_shift_V": -0.345, "largest_force_left_eV_per_angstrom": 0.097, "dopants": {"Ge": {"effective_coordination_number": 4.04, "oxygen_bond_angstrom": 1.758, "share_of_its_oxygens_on_Si": 0.33, "share_of_its_oxygens_on_Hf": 0.52}, "Sr": {"effective_coordination_number": 4.69, "oxygen_bond_angstrom": 2.53, "share_of_its_oxygens_on_Si": 0.3, "share_of_its_oxygens_on_Hf": 0.7}}, "Si_O_Si_bridges": 42, "oxygens_on_one_Si": 12, "O_O_bonds": 0}, "structure_from_the_learned_potentials": {"cell_angstrom": [10.5, 10.5, 29.0], "elements": "O O O Si O Si O Si O O O Si Si O Si O Si O O Si O O O Si Si O O O Si Si O Si O Si O Si O Si O Si O O Si O Si O O O O Si O O O O O O O O O O Si O Si O Si O O O O O Si O Hf Hf O Hf O O O O O O Hf O Hf Hf O Hf O Hf O O O O O Hf Hf Hf O O Hf O Hf O O O O Hf Hf O O O Hf O O O Hf O O Hf O O O Hf O O O O O O Hf O Hf O O O Hf O O Hf O O Hf O Ge O O Sr O O O Ge O O Sr O O O Ge Ge O O Ge O Ge O", "tags": "1110100110100011111010010000001110010101011001001011010100111100100011102221121221221211112211121112121211212121221211222122212121112122121212211111111111111111111111", "positions_angstrom": [[2.432, 5.766, 9.852], [4.375, 0.596, 14.253], [4.49, 0.737, 9.777], [3.048, 6.274, 8.406], [5.672, 5.774, 9.825], [3.704, 4.766, 5.941], [3.866, 1.414, 7.451], [3.64, 0.564, 12.893], [0.768, 8.467, 12.079], [5.513, 8.206, 5.326], [6.72, 4.622, 12.036], [8.765, 9.824, 6.259], [5.03, 0.634, 8.268], [2.208, 0.648, 5.502], [1.611, 5.252, 11.182], [6.51, 8.47, 12.523], [5.665, 7.162, 8.982], [8.732, 7.734, 11.216], [8.569, 1.668, 9.74], [8.962, 6.721, 6.45], [0.215, 6.057, 11.37], [8.94, 5.704, 7.73], [10.147, 10.12, 5.414], [3.577, 5.729, 13.671], [7.987, 1.631, 8.245], [7.657, 6.452, 5.479], [0.04, 3.918, 8.887], [5.44, 9.821, 7.376], [5.764, 9.775, 5.769], [8.961, 4.293, 8.526], [3.78, 1.861, 11.92], [7.33, 8.596, 11.194], [0.831, 1.488, 9.14], [3.611, 1.467, 5.851], [2.461, 5.691, 5.338], [6.331, 4.591, 13.617], [8.666, 0.412, 7.448], [9.067, 0.411, 10.597], [1.766, 6.825, 7.584], [0.855, 10.375, 9.005], [6.324, 6.992, 7.523], [7.894, 4.39, 9.753], [4.114, 2.235, 10.367], [6.371, 1.542, 8.318], [6.106, 6.777, 5.918], [7.76, 10.154, 11.088], [8.414, 3.063, 7.596], [5.112, 5.533, 5.515], [2.53, 5.448, 12.475], [1.471, 6.856, 5.976], [6.465, 8.257, 9.848], [2.054, 9.756, 9.913], [4.819, 0.511, 5.174], [9.682, 7.192, 13.632], [8.879, 8.308, 6.855], [5.385, 3.237, 10.282], [3.632, 4.993, 7.561], [3.628, 3.132, 5.528], [1.152, 3.685, 11.104], [9.967, 9.895, 9.688], [10.055, 7.347, 12.054], [6.839, 6.021, 14.244], [1.202, 9.896, 5.921], [1.726, 8.403, 5.441], [6.429, 4.48, 10.462], [1.096, 9.805, 7.525], [4.09, 7.516, 8.604], [7.354, 10.024, 5.442], [9.988, 1.063, 11.741], [2.861, 2.89, 9.546], [1.202, 2.99, 9.628], [10.402, 6.494, 5.708], [4.123, 9.367, 23.392], [9.38, 9.362, 23.404], [5.27, 0.614, 23.826], [2.863, 9.334, 19.72], [4.214, 3.944, 19.734], [0.344, 2.362, 22.007], [10.36, 8.091, 16.136], [5.595, 5.866, 22.007], [5.266, 4.117, 23.821], [2.066, 7.49, 20.049], [4.119, 5.864, 23.391], [8.126, 2.362, 21.821], [6.005, 7.805, 14.321], [1.461, 0.614, 22.289], [6.875, 4.167, 20.214], [10.425, 7.994, 18.103], [4.552, 9.044, 18.748], [8.479, 6.128, 19.628], [0.346, 9.364, 22.009], [8.121, 5.866, 21.82], [1.722, 0.592, 20.088], [1.66, 4.174, 20.176], [6.764, 9.76, 18.161], [1.456, 7.613, 22.285], [5.778, 4.346, 18.444], [8.168, 9.253, 19.685], [6.913, 7.617, 20.173], [2.83, 0.619, 23.765], [0.71, 0.703, 18.168], [0.023, 7.608, 23.819], [3.054, 5.696, 19.67], [5.265, 7.614, 23.822], [4.284, 7.134, 13.51], [7.042, 0.702, 20.113], [8.084, 0.614, 23.782], [0.421, 4.012, 18.526], [4.12, 2.364, 23.394], [4.269, 0.472, 20.303], [2.869, 5.86, 21.802], [7.154, 5.736, 17.972], [1.457, 4.112, 22.287], [2.875, 9.375, 21.804], [1.608, 9.303, 18.128], [5.601, 9.367, 22.012], [8.128, 2.598, 19.63], [10.163, 5.956, 18.217], [2.826, 4.115, 23.76], [9.378, 2.36, 23.404], [0.341, 5.861, 22.004], [1.913, 2.418, 18.229], [8.081, 7.615, 23.777], [6.711, 4.115, 22.303], [0.023, 4.111, 23.822], [4.722, 1.575, 18.162], [2.873, 2.362, 21.803], [9.869, 2.14, 18.712], [2.827, 7.616, 23.754], [5.365, 7.745, 16.221], [6.085, 7.693, 17.973], [2.592, 3.045, 15.59], [9.375, 5.86, 23.403], [7.728, 8.576, 15.159], [8.08, 4.113, 23.777], [8.13, 9.372, 21.821], [3.258, 2.192, 19.7], [0.027, 0.611, 23.824], [2.243, 5.143, 17.81], [6.715, 0.615, 22.306], [4.737, 6.284, 18.793], [5.6, 2.364, 22.013], [6.71, 7.615, 22.304], [7.055, 3.508, 14.535], [9.389, 8.545, 14.782], [0.012, 3.806, 16.467], [9.352, 4.261, 19.831], [5.514, 2.036, 15.74], [0.248, 2.442, 13.985], [9.693, 9.968, 18.645], [9.645, 7.742, 20.111], [0.903, 2.571, 15.618], [4.725, 4.212, 16.715], [1.849, 0.344, 12.86], [8.542, 5.187, 15.846], [8.296, 7.845, 18.085], [3.732, 9.601, 12.086], [7.125, 2.9, 17.942], [0.153, 0.859, 13.312], [2.076, 9.441, 11.6], [2.754, 5.728, 15.089], [0.713, 0.95, 16.203], [3.069, 4.582, 16.341], [4.686, 4.511, 13.715], [5.49, 0.203, 18.992], [9.789, 10.091, 14.057]]}, "structure_after_r2SCAN": {"cell_angstrom": [10.5, 10.5, 29.0], "elements": "O O O Si O Si O Si O O O Si Si O Si O Si O O Si O O O Si Si O O O Si Si O Si O Si O Si O Si O Si O O Si O Si O O O O Si O O O O O O O O O O Si O Si O Si O O O O O Si O Hf Hf O Hf O O O O O O Hf O Hf Hf O Hf O Hf O O O O O Hf Hf Hf O O Hf O Hf O O O O Hf Hf O O O Hf O O O Hf O O Hf O O O Hf O O O O O O Hf O Hf O O O Hf O O Hf O O Hf O Ge O O Sr O O O Ge O O Sr O O O Ge Ge O O Ge O Ge O", "tags": "1110100110100011111010010000001110010101011001001011010100111100100011102221121221221211112211121112121211212121221211222122212121112122121212211111111111111111111111", "positions_angstrom": [[2.446, 5.77, 9.86], [4.215, 0.692, 14.279], [4.495, 0.762, 9.776], [3.048, 6.274, 8.406], [5.712, 5.821, 9.865], [3.704, 4.766, 5.941], [3.866, 1.414, 7.451], [3.587, 0.631, 12.867], [0.804, 8.455, 12.016], [5.513, 8.206, 5.326], [6.669, 4.596, 12.079], [8.765, 9.824, 6.259], [5.03, 0.634, 8.268], [2.208, 0.648, 5.502], [1.609, 5.272, 11.187], [6.459, 8.23, 12.435], [5.671, 7.182, 8.981], [8.753, 7.731, 11.145], [8.529, 1.64, 9.754], [8.962, 6.721, 6.45], [0.195, 6.05, 11.331], [8.94, 5.704, 7.73], [10.147, 10.12, 5.414], [3.472, 5.774, 13.752], [7.987, 1.631, 8.245], [7.657, 6.452, 5.479], [0.04, 3.918, 8.887], [5.44, 9.821, 7.376], [5.764, 9.775, 5.769], [8.961, 4.293, 8.526], [3.798, 1.922, 11.904], [7.328, 8.548, 11.167], [0.829, 1.499, 9.155], [3.611, 1.467, 5.851], [2.461, 5.691, 5.338], [6.232, 4.573, 13.65], [8.666, 0.412, 7.448], [9.036, 0.409, 10.642], [1.766, 6.825, 7.584], [0.855, 10.386, 9.01], [6.324, 6.992, 7.523], [7.901, 4.388, 9.769], [4.124, 2.27, 10.346], [6.371, 1.542, 8.318], [6.106, 6.777, 5.918], [7.763, 10.115, 11.184], [8.414, 3.063, 7.596], [5.112, 5.533, 5.515], [2.477, 5.528, 12.504], [1.471, 6.856, 5.976], [6.489, 8.314, 9.78], [2.078, 9.763, 9.881], [4.819, 0.511, 5.174], [9.676, 7.238, 13.578], [8.879, 8.308, 6.855], [5.389, 3.273, 10.244], [3.632, 4.993, 7.561], [3.628, 3.132, 5.528], [1.176, 3.694, 11.11], [9.98, 9.924, 9.738], [10.066, 7.36, 12.007], [6.794, 5.97, 14.326], [1.202, 9.896, 5.921], [1.726, 8.403, 5.441], [6.436, 4.499, 10.485], [1.096, 9.805, 7.525], [4.09, 7.516, 8.604], [7.354, 10.024, 5.442], [9.895, 1.124, 11.8], [2.863, 2.907, 9.523], [1.209, 3.002, 9.632], [10.402, 6.494, 5.708], [3.901, 9.343, 23.551], [9.158, 9.338, 23.563], [5.047, 0.59, 23.985], [2.625, 9.303, 19.861], [3.975, 3.946, 19.914], [0.121, 2.338, 22.166], [10.102, 8.023, 16.199], [5.373, 5.842, 22.166], [5.044, 4.093, 23.98], [1.868, 7.47, 20.236], [3.897, 5.84, 23.55], [7.903, 2.339, 21.98], [5.992, 7.77, 14.329], [1.238, 0.59, 22.448], [6.628, 4.107, 20.376], [10.139, 7.972, 18.158], [4.296, 9.054, 18.827], [8.26, 6.117, 19.788], [0.124, 9.34, 22.168], [7.899, 5.842, 21.979], [1.494, 0.562, 20.244], [1.425, 4.165, 20.32], [6.529, 9.749, 18.319], [1.233, 7.589, 22.444], [5.536, 4.328, 18.625], [7.94, 9.242, 19.836], [6.694, 7.604, 20.326], [2.607, 0.595, 23.924], [0.47, 0.672, 18.344], [-0.2, 7.585, 23.978], [2.82, 5.688, 19.821], [5.043, 7.591, 23.982], [4.175, 7.192, 13.667], [6.811, 0.696, 20.265], [7.862, 0.591, 23.942], [0.198, 3.993, 18.672], [3.898, 2.34, 23.553], [4.031, 0.442, 20.435], [2.646, 5.837, 21.962], [6.91, 5.731, 18.186], [1.235, 4.088, 22.446], [2.652, 9.351, 21.963], [1.344, 9.259, 18.297], [5.378, 9.343, 22.171], [7.906, 2.589, 19.771], [9.908, 5.923, 18.337], [2.604, 4.092, 23.919], [9.155, 2.336, 23.563], [0.118, 5.837, 22.163], [1.699, 2.39, 18.402], [7.858, 7.591, 23.936], [6.489, 4.091, 22.462], [-0.2, 4.087, 23.981], [4.567, 1.66, 18.358], [2.651, 2.338, 21.962], [9.655, 2.126, 18.884], [2.604, 7.592, 23.914], [5.409, 7.702, 16.275], [5.859, 7.68, 18.106], [2.452, 3.033, 15.788], [9.153, 5.836, 23.562], [7.654, 8.771, 14.968], [7.857, 4.09, 23.936], [7.907, 9.348, 21.98], [3.029, 2.189, 19.867], [-0.195, 0.588, 23.983], [2.03, 5.141, 17.934], [6.493, 0.592, 22.466], [4.488, 6.272, 18.923], [5.378, 2.341, 22.172], [6.488, 7.592, 22.463], [6.845, 3.439, 14.593], [9.328, 8.541, 14.741], [-0.169, 3.726, 16.605], [9.121, 4.244, 19.982], [5.248, 2.073, 15.845], [0.259, 2.402, 14.089], [9.424, 9.956, 18.738], [9.418, 7.738, 20.219], [0.776, 2.514, 15.771], [4.55, 4.272, 16.844], [1.826, 0.41, 12.737], [8.198, 4.911, 16.126], [8.045, 7.844, 18.203], [3.749, 9.657, 12.091], [6.986, 2.985, 18.044], [0.16, 0.868, 13.314], [2.11, 9.442, 11.566], [2.608, 5.703, 15.15], [0.559, 0.918, 16.39], [2.884, 4.615, 16.465], [4.589, 4.567, 13.745], [5.263, 0.207, 19.134], [9.991, 10.044, 14.135]]}, "run_times": ["melt and quench of 2 cells with the learned potential PET-MAD, 64 runs (166 atoms): 2,012 to 7,295 s each on 4 vCPUs (AMD EPYC, Intel Xeon).", "r²SCAN relaxation, 128 runs (166 atoms): 103 to 1,021 s each on 16 vCPUs (AMD EPYC, Intel Xeon).", "HSE06 single point, 4 runs (166 atoms): 735 to 802 s each on 16 vCPUs (AMD EPYC, Intel Xeon)."]}